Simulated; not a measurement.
{"series": "CHC(C)O* → CCO* + CH*, on the clean faces of conductors", "what_changes": "the face", "about": "These values are gathered from the members' own records, and the series may have further members that aren't given here. A pair of members is compared in the methods that have both. The methods disagree on it if two put it in opposite orders, each by more than any stated margin, and it's otherwise too close to tell if one is within that margin. Signs are counted likewise. A percentage is null where the mean size is within the margin. Agreement between methods doesn't show that they're right.", "quantities": [{"quantity": "the reaction's energy, in eV", "methods_and_checks": ["Plane-wave PAW DFT. rev-vdW-DF2 made the structures and vibrations, from starts that learned potentials proposed, and r²SCAN+rVV10, optB88-vdW and RPBE are single points on those structures. optB88-vdW is close kin to rev-vdW-DF2, so their agreement shows little, and RPBE has no dispersion, so it binds large fragments too weakly. A star marks what is adsorbed. Each fragment is alone in its cell on a clean face, where a film that grows is crowded and rough. Energies are electronic, with no zero-point energy unless they say so. Against 9 binding energies of H, O and small molecules on Ru, Rh and Ir, derived from measurements, the mean absolute error was 0.33 eV (29% of the mean size) in rev-vdW-DF2, 0.49 (43%) in r²SCAN+rVV10, 0.33 (29%) in optB88-vdW and 0.29 (25%) in RPBE. In rev-vdW-DF2, all of them were too strong. RPBE's error is mostly that of NH₃ and two alkanes, which it binds too weakly or not at all. In rev-vdW-DF2, 7 differences between them of over 0.2 eV (0.61 on average) were 25% off, and 100% had the right sign. So rev-vdW-DF2 missed our pass mark (0.2 eV and 25%, with differences under 50% off and 85% right in sign). Trends between faces are barely tested. No measured case had a halogen, a precursor or a large ligand, or was on Mo or a compound."], "members": [{"member": "Cu(111)", "rev-vdW-DF2": -0.78, "r²SCAN+rVV10": -0.88, "optB88-vdW": -0.84, "RPBE": -0.88}, {"member": "Ir(100)", "rev-vdW-DF2": -1.02, "r²SCAN+rVV10": -1.13, "optB88-vdW": -0.9, "RPBE": -0.99}, {"member": "Ir(211)", "rev-vdW-DF2": -0.02, "r²SCAN+rVV10": -0.06, "optB88-vdW": 0.04, "RPBE": 0.0}, {"member": "Mo(110)", "rev-vdW-DF2": -0.78, "r²SCAN+rVV10": -0.86, "optB88-vdW": -0.8, "RPBE": -0.98}, {"member": "Rh(211)", "rev-vdW-DF2": -0.44, "r²SCAN+rVV10": -0.55, "optB88-vdW": -0.31, "RPBE": -0.28}, {"member": "RuAl(110)", "rev-vdW-DF2": -0.8, "r²SCAN+rVV10": -0.82, "optB88-vdW": -0.82, "RPBE": -0.87}], "agreement": {"margin": 0.05, "all methods but RPBE": {"on_each_member's_sign": {"agree": 5, "disagree": 0, "too_close_to_tell": 1}, "on_each_pair's_order": {"agree": 12, "disagree": 0, "too_close_to_tell": 3}}, "all methods": {"on_each_member's_sign": {"agree": 5, "disagree": 0, "too_close_to_tell": 1}, "on_each_pair's_order": {"agree": 11, "disagree": 0, "too_close_to_tell": 4}}, "r²SCAN+rVV10 against rev-vdW-DF2": {"on_each_member's_sign": {"agree": 5, "disagree": 0, "too_close_to_tell": 1}, "on_each_pair's_order": {"agree": 12, "disagree": 0, "too_close_to_tell": 3}, "mean_difference": -0.0767, "mean_absolute_difference_as_percent_of_the_mean_size": 12.0, "mean_absolute_difference_in_changes_between_members_as_percent_of_their_mean_size": 11.2}, "optB88-vdW against rev-vdW-DF2": {"on_each_member's_sign": {"agree": 5, "disagree": 0, "too_close_to_tell": 1}, "on_each_pair's_order": {"agree": 12, "disagree": 0, "too_close_to_tell": 3}, "mean_difference": 0.035, "mean_absolute_difference_as_percent_of_the_mean_size": 10.7, "mean_absolute_difference_in_changes_between_members_as_percent_of_their_mean_size": 23.8}, "RPBE against rev-vdW-DF2": {"on_each_member's_sign": {"agree": 5, "disagree": 0, "too_close_to_tell": 1}, "on_each_pair's_order": {"agree": 11, "disagree": 0, "too_close_to_tell": 4}, "mean_difference": -0.0267, "mean_absolute_difference_as_percent_of_the_mean_size": 15.1, "mean_absolute_difference_in_changes_between_members_as_percent_of_their_mean_size": 37.5}}}, {"quantity": "the barrier, as the rise from the reactants to the highest of them, the top and the products, in eV", "methods_and_checks": ["Plane-wave PAW DFT. rev-vdW-DF2 made the structures and vibrations, from starts that learned potentials proposed, and r²SCAN+rVV10, optB88-vdW and RPBE are single points on those structures. optB88-vdW is close kin to rev-vdW-DF2, so their agreement shows little, and RPBE has no dispersion, so it binds large fragments too weakly. A star marks what is adsorbed. Each fragment is alone in its cell on a clean face, where a film that grows is crowded and rough. Energies are electronic, with no zero-point energy unless they say so. Against 15 barriers of small molecules on Ru, Rh, Ir and NiAl, derived from measurements (three are those of functionals that match molecular beams, one of them RPBE), the mean absolute error was 0.41 eV (46% of the mean size) in rev-vdW-DF2, 0.50 (55%) in r²SCAN+rVV10, 0.35 (39%) in optB88-vdW and 0.16 (18%) in RPBE. On average rev-vdW-DF2 put the 7 from the gas 0.56 eV (77%) too low, the 5 splittings on the surface 0.29 eV (31%) too low and the 3 recombinations 0.28 eV (22%) too high. In rev-vdW-DF2, 29 differences between them of over 0.2 eV (0.87 on average) were 58% off, and 86% had the right sign. So rev-vdW-DF2 missed our pass mark (0.2 eV and 25%, with differences under 50% off and 85% right in sign). RPBE met it. Trends between faces are barely tested. No measured case had a halogen, a precursor or a large ligand, or was on Mo or a silicide."], "members": [{"member": "Cu(111)", "rev-vdW-DF2": 0.61, "r²SCAN+rVV10": 0.66, "optB88-vdW": 0.59, "RPBE": 0.56}, {"member": "Ir(100)", "rev-vdW-DF2": 0.78, "r²SCAN+rVV10": 0.82, "optB88-vdW": 0.75, "RPBE": 0.79}, {"member": "Ir(211)", "rev-vdW-DF2": 0.92, "r²SCAN+rVV10": 0.97, "optB88-vdW": 0.9, "RPBE": 0.91}, {"member": "Mo(110)", "rev-vdW-DF2": 0.52, "r²SCAN+rVV10": 0.51, "optB88-vdW": 0.52, "RPBE": 0.49}, {"member": "Rh(211)", "rev-vdW-DF2": 0.91, "r²SCAN+rVV10": 0.96, "optB88-vdW": 1.03, "RPBE": 1.11}, {"member": "RuAl(110)", "rev-vdW-DF2": 0.13, "r²SCAN+rVV10": 0.13, "optB88-vdW": 0.14, "RPBE": 0.15}], "agreement": {"margin": 0.05, "all methods but RPBE": {"on_each_member's_sign": {"agree": 6, "disagree": 0}, "on_each_pair's_order": {"agree": 14, "disagree": 0, "too_close_to_tell": 1}}, "all methods": {"on_each_member's_sign": {"agree": 6, "disagree": 0}, "on_each_pair's_order": {"agree": 14, "disagree": 0, "too_close_to_tell": 1}}, "r²SCAN+rVV10 against rev-vdW-DF2": {"on_each_member's_sign": {"agree": 6, "disagree": 0}, "on_each_pair's_order": {"agree": 14, "disagree": 0, "too_close_to_tell": 1}, "mean_difference": 0.03, "mean_absolute_difference_as_percent_of_the_mean_size": 5.2, "mean_absolute_difference_in_changes_between_members_as_percent_of_their_mean_size": 8.7}, "optB88-vdW against rev-vdW-DF2": {"on_each_member's_sign": {"agree": 6, "disagree": 0}, "on_each_pair's_order": {"agree": 14, "disagree": 0, "too_close_to_tell": 1}, "mean_difference": 0.01, "mean_absolute_difference_as_percent_of_the_mean_size": 5.2, "mean_absolute_difference_in_changes_between_members_as_percent_of_their_mean_size": 16.3}, "RPBE against rev-vdW-DF2": {"on_each_member's_sign": {"agree": 6, "disagree": 0}, "on_each_pair's_order": {"agree": 14, "disagree": 0, "too_close_to_tell": 1}, "mean_difference": 0.0233, "mean_absolute_difference_as_percent_of_the_mean_size": 8.3, "mean_absolute_difference_in_changes_between_members_as_percent_of_their_mean_size": 26.8}}}]}